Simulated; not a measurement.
{"formula": "CaZn6Ge2", "space_group": "P4/mmm", "property": "orbital make-up of the electronic states", "method": {"name": "r²SCAN, with Löwdin's projections of the states", "program": "our DFT code", "known_error": "In our tests on 61 crystals, our DFT code and VASP agreed within 0.05 eV on a centre and 1 point on a share nine times in ten, but another choice of orbitals often changes a share by 10 to 60% of itself, and typically moves a centre by 0.1 eV, or by 0.3 for an early metal's d and 0.7 for a metal's p."}, "notes": ["Our DFT code projects the states on free atoms' orbitals, made orthogonal by Löwdin's method, and our own script averages over energy, so counts and shares are approximate.", "A shell's centre is the mean energy of the middle 80% of its filled states, over all its element's atoms, and its marks are the means around their 10% and 90% points. Its count includes its share of the bonds, so a formally empty shell has one too.", "In our tests against measurement (in arXiv:1505.05245 and arXiv:2007.11150), r²SCAN put the d states of Zn and Cd 1.6 to 3.2 eV too high.", "Energies are from the Fermi level, and states are counted down to −17 eV. A shell may have gaps between its marks, so its centre is a mean and needn't be a level. Weight in a distant band can pull a mark far out, and the centre too.", "Densities of states are of both spins, and are converged to about 5%, except beside narrow peaks and in dips. Those at the Fermi level are averaged over about 0.1 eV, so beside a steep edge they take in its tail.", "The empty d shell of Ca is projected on for the shares, and not for the counts.", "The d shell of Ca is wide enough to take in part of the neighbours' states, so its weight at the Fermi level can be too high."], "caution": "Some of these results are doubtful; see the notes after them.", "structure": {"cell": {"a": 4.058, "c": 9.261}, "sites": [["Ca", "1a", 0, 0, 0], ["Zn", "1b", 0, 0, 0.5], ["Zn", "1d", 0.5, 0.5, 0.5], ["Zn", "4i", 0, 0.5, 0.3081], ["Ge", "2h", 0.5, 0.5, 0.1405]], "relaxed_in": "r²SCAN", "starting_structure": "a calculated one from the Alexandria database"}, "values": {"filled_shells": {"Zn 3d": {"electrons_per_atom": 10.0, "centre_eV": -8.09, "lower_mark_eV": -8.7, "upper_mark_eV": -7.6}, "Ge 4s": {"electrons_per_atom": 1.7, "centre_eV": -8.97, "lower_mark_eV": -11.3, "upper_mark_eV": -3.2}, "Ge 4p": {"electrons_per_atom": 3.9, "centre_eV": -3.44, "lower_mark_eV": -7.5, "upper_mark_eV": -1.1}}, "states_at_the_fermi_level_per_eV_per_atom": 0.21, "mean_states_per_eV_per_atom_in_ranges_from_the_fermi_level": {"−1.5 to 0 eV": 0.23, "−0.3 to 0 eV": 0.2, "0 to 0.3 eV": 0.24, "0 to 1.5 eV": 0.31}, "shares_at_the_fermi_level_percent": {"Ge 4p": 28, "Ca 3d": 12, "Ge 4s": 4, "Zn 3d": 2, "the rest": 54}, "states_at_the_fermi_level_per_eV_per_atom_of_its_element": {"Ca 3d": 0.22, "Zn 3d": 0.007, "Ge 4s": 0.041, "Ge 4p": 0.26}}, "ground_state": {"method": "r²SCAN", "program": "our DFT code", "energy_above_hull_meV_per_atom": 73, "magnetic_order": "none"}, "notes_on_the_results": {"notes": ["Within 1.5 eV of the Fermi level the density of states, per eV and atom and averaged over about 0.1 eV, is highest (0.41) at the upper end of that range. Within 1.5 eV of the Fermi level it is lowest (0.19) at −0.55 eV.", "The rest of the states lies in shells that aren't named, such as most elements' outer s, or in no orbital, as between the atoms. At the Fermi level it is so large that the named shells are a poor description. Most metals' empty p shells aren't projected on, so their neighbours' counts and shares take in part of that weight."]}, "run_times": {"this_property": ["Our DFT code, r²SCAN single point with density of states, 2 runs (9 atoms, 324 k-points, 1,792-point k-mesh for the density of states): 12 to 14 s each on 16 vCPUs (AMD EPYC).", "Of these, the runs added for the analysis of the shells (methods run: r²SCAN) used 3.2 vCPU-minutes.", "Of these, the runs added for the analysis of the Fermi level (methods run: r²SCAN) used 3.7 vCPU-minutes.", "A calculation may also rest on runs that weren't added for it."]}}